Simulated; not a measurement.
{"formula": "Sr5BiAs2", "space_group": "I4/mcm", "property": "relaxed structure and formation energy", "method": {"name": "r²SCAN+rVV10", "program": "dft", "known_error": "On compounds with a large volume per atom in our tests, it missed measured formation enthalpies by 0.06 eV per atom and volumes by 1.7% on average. Its competing phases and elements may have used any of our builds. Put on one zero, their energies agreed within 0.13 meV per atom in nine of ten, but about one magnetic run in fifty ended in another state."}, "notes": ["A learned potential took the relaxation's first steps, and DFT finished it. No distortion of lower symmetry was looked for, except any that an order of spins or orbitals brings, so the crystal may be unstable against one.", "The values with spin–orbit coupling rest on a further run, with no atom moved and the spins started along c. All the others leave it out.", "Without spin–orbit coupling, which lowers free atoms of Tl, Pb, Bi and Po, the cohesive energy is too high.", "A label such as Sr1 counts that element's sites, in the structure's order.", "The formation energy is relative to fcc Sr (ferromagnetic in r²SCAN+rVV10, unlike the real metal; the moments lower that metal by about 8 meV per Sr atom), rhombohedral Bi and grey As.", "Our list of phases has no other structure of this formula, so none was compared.", "Its gap is called direct or indirect in the zone of the magnetic cell, which is twice as large as the crystal's primitive cell and folds its bands.", "Without spin–orbit coupling, the gap in r²SCAN+rVV10 of a compound of Pb, Bi or Po can be far wider than the real one, as it is in PbTe and Bi₂Te₃.", "r²SCAN+rVV10 can choose the wrong magnetic order, or give one to a crystal that really has none."], "caution": "Some of these results are doubtful; see the notes after them.", "values": {"formation_energy_eV_per_atom": -1.255, "energy_above_hull_meV_per_atom": 0, "cohesive_energy_eV_per_atom": 3.55, "band_gap_eV": 0.51, "gap_is_direct": false, "least_direct_gap_eV": 0.65, "density_g_per_cm3": 4.9, "volume_Å3_per_atom": 33.72, "magnetic_order": "antiferromagnetic", "kind_of_order_is_decided_in_this_method": true, "net_moment_μB_per_formula_unit": 0.0, "formation_energy_with_spin_orbit_eV_per_atom": -1.246, "band_gap_with_spin_orbit_eV": 0.5, "dimensions_of_bonding": 3, "is_polar": false, "nearest_neighbours_Å": {"Sr–As": 3.04, "Sr–Bi": 3.67}, "neighbours": {"Sr1": "4 As at 3.24 Å and 2 Bi at 3.67 Å", "Sr2": "3 As (1 at 3.04 and 2 at 3.29 Å), 1 Sr at 3.67 Å and 2 Bi at 3.68 Å", "Bi": "10 Sr (2 at 3.67 and 8 at 3.68 Å)", "As": "8 Sr (2 at 3.04, 2 at 3.24 and 4 at 3.29 Å)"}, "lowest_mixture_of_other_formulas": [{"formula": "Sr5As3", "space_group": "P6_3/mcm", "share_of_atoms": 0.5, "formation_energy_eV_per_atom": -1.293, "structure_is_from": "the Materials Project"}, {"formula": "Sr5Bi2As", "space_group": "Pnma", "share_of_atoms": 0.5, "formation_energy_eV_per_atom": -1.188, "structure_is_from": "Alexandria"}], "energy_above_that_mixture_meV_per_atom": -14}, "structure": {"cell": {"a": 8.579, "c": 14.663}, "sites": [["Sr", "4c", 0, 0, 0], ["Sr", "16l", 0.1512, 0.6512, 0.1335], ["Bi", "4a", 0, 0, 0.25], ["As", "8h", 0.3433, 0.8433, 0]], "relaxed_in": "r²SCAN+rVV10", "before_relaxation": {"source": "a guess, made by putting other elements into another crystal's structure, and relaxing or resizing it with learned potentials", "space_group": "I4/mcm", "cell": {"a": 8.62, "c": 14.896}, "sites": [["Sr", "4c", 0, 0, 0], ["Sr", "16l", 0.1516, 0.6516, 0.1315], ["Bi", "4a", 0, 0, 0.25], ["As", "8h", 0.3424, 0.8424, 0]]}}, "notes_on_the_results": {"notes": ["The hull is built from a list of measured and predicted phases of these elements, in the same method. Most of those were relaxed by a learned potential and then loosely by DFT, which in a few left the potential's cell as it was. Unlike the crystal, the competing phases and elements weren't searched for opposed orders of spins that no one atom holds, which could lower some of them.", "Through its 4 As, Sr1 shares edges with 8 Sr, and corners with 12 Sr (Sr–As–Sr 136 to 139°). Through its 3 As, Sr2 shares a face with 1 Sr, edges with 4 Sr, and corners with 10 Sr (Sr–As–Sr 93 to 146°). That count leaves out Bi.", "The relaxed crystal is itself among the listed phases, one built by analogy with a form of Sr₅Si₂Bi.", "Each spin is spread over several atoms or lies between them. The spin density's absolute value adds up to 0.91 μB per formula unit, and the moments within atomic spheres, without their signs, to 0.15. The state that counts as parallel spins has a net moment of 1.00 μB per formula unit.", "Spin–orbit coupling changes the gap by at most a third, and on average narrows the direct gaps by under a third of the least one, so the bands are taken not to be inverted by it. Its band edges weren't searched for again with spin–orbit coupling, so its gap with that may be too wide."]}, "run_times": {"relaxation_and_ground_state": ["The learned potential PET-MAD, first guess at the structure, which DFT may not use (16 atoms): 9 s on 4 vCPUs (AMD EPYC).", "r²SCAN+rVV10 single point, 9 runs (16 atoms): from 9 s (3×3×3 k-mesh, light settings) to 35 s (3×3×3 k-mesh, spin-polarised, light settings) on 4 vCPUs (AMD EPYC), summing to 3.0 min.", "r²SCAN+rVV10 single point, 6 runs: from 8 s to 18 s (both of those: 32 atoms, 16 k-points, spin-polarised, light settings) on 16 vCPUs (AMD EPYC), summing to 73 s.", "r²SCAN+rVV10 relaxation, 3 runs (16 atoms): from 10 s (75 k-points, 3 steps) to 22 s (75 k-points, spin-polarised, 5 steps) on 16 vCPUs (AMD EPYC), summing to 43 s.", "r²SCAN+rVV10 single point, 18 runs (spin-polarised): from 8 s (16 atoms, 16 k-points, light settings) to 3.8 min (32 atoms, 54 k-points) on 4 vCPUs, summing to 22 min.", "r²SCAN+rVV10 single point, 2 runs (32 atoms, 64 k-points, spin-polarised): 93 s to 20 min each on 16 vCPUs (Intel Xeon).", "r²SCAN+rVV10 single point with band energies, 2 runs (32 atoms, 54 k-points, spin-polarised): 3.0 min (bands at 22 k-points) and 3.0 min (bands at 33 k-points) on 16 vCPUs (Intel Xeon).", "r²SCAN+rVV10 single point with band energies (32 atoms, 16 k-points, bands at 10 k-points, spin-polarised): 4.5 min on 4 vCPUs (Intel Xeon).", "r²SCAN+rVV10+SOC single point with band energies (32 atoms, 16 k-points, bands at 10 k-points): 24 min on 16 vCPUs (Intel Xeon).", "Together these used 16 vCPU-hours."]}}